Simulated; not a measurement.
{"formula": "WMo2Cr", "space_group": "F-43m", "property": "Bader charges", "method": {"name": "r²SCAN, with Bader's analysis of the density", "program": "our DFT code", "known_error": "In our tests on over 100 crystals, our DFT code's and VASP's mean charges of an element differed by 0.01 e in the median, and by about 0.3 e at most, in perchlorates, where our DFT code's match a calculation with all the electrons."}, "notes": ["Sites are numbered by element in the order of the structure's list, and are given only where an element's atoms differ by 0.05 e or more.", "A Bader charge is not an oxidation state: in a salt it's usually smaller, and in an alloy it also counts how the atoms share the space.", "Our own script averages the atoms' charges, and gives any maximum of the density on a bond between two like atoms of a non-metal or metalloid to those atoms.", "Electrons between the atoms, as in an electride, count as an atom's unless the density has a maximum there.", "The values leave out spin–orbit coupling.", "The remaining notes are on the crystal's structure and ground state.", "r²SCAN puts the magnetic metals Cr, Fe and Co too low in energy beside many of their compounds, so one that has been made can seem unstable, most of all where that element is among its competing phases.", "r²SCAN can give a metal moments that are too large, or that the real one lacks, and can choose the wrong order."], "structure": {"cell": {"a": 6.177}, "sites": [["W", "4a", 0, 0, 0], ["Mo", "4b", 0.5, 0.5, 0.5], ["Mo", "4c", 0.25, 0.25, 0.25], ["Cr", "4d", 0.75, 0.75, 0.75]], "relaxed_in": "r²SCAN", "starting_structure": "a calculated one from the Open Quantum Materials Database"}, "values": {"mean_charges_e": {"W": -0.29, "Mo": -0.01, "Cr": 0.31}, "charges_of_unlike_sites_e": {"Mo1": 0.06, "Mo2": -0.08}, "mean_basin_volumes_Å3": {"W": 17.2, "Mo": 15.2, "Cr": 11.3}}, "ground_state": {"method": "r²SCAN", "program": "our DFT code", "energy_above_hull_meV_per_atom": 119, "magnetic_order": "ferromagnetic"}, "run_times": {"this_property": ["Our DFT code, r²SCAN single point with Bader charges (4 atoms, 15×15×15 k-mesh, spin-polarised): 70 s on 4 vCPUs (AMD EPYC)."]}}